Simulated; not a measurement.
{"formula": "CdF2", "space_group": "Fm-3m", "property": "the electronic and static permittivities, Born charges and optical vibrations at Γ", "method": {"name": "the dielectric response, starting from the crystal as relaxed in r²SCAN", "program": "our DFT code", "run_in": "r²SCAN", "as_run": ["Our DFT code calculated the response to a field and the vibrations at Γ by perturbation theory in r²SCAN, for the relaxed crystal."], "by_quantity": ["birefringence: r²SCAN, of the electrons alone, at long wavelengths; in size", "refractive index: r²SCAN, of the electrons alone, at long wavelengths"], "in_general": "Perturbation theory gives the electronic permittivity and, except in most magnets, the Born charges. Where it can't take the ground state's functional, another stands in. Harmonic vibrations give the ions' part. Against measurements, r²SCAN's electronic permittivity was typically 5% off (HSE06's 2%), at worst 31% high or 66% low, and the top frequency 3%. Across 120 crystals, r²SCAN's static permittivity was typically 4% off below 20, and 21% above. Our DFT code gives the electrons' response and force constants. A repeat uses VASP. Our own scripts take slopes where runs give only forces or Berry phases, impose symmetry and sum rules, find the modes, and apply Gonze and Lee's formulas."}, "notes": ["Our DFT code calculated the response to a field and the vibrations at Γ by perturbation theory in r²SCAN, for the relaxed crystal."], "structure": {"cell": {"a": 5.388}, "sites": [["Cd", "4a", 0, 0, 0], ["F", "8c", 0.25, 0.25, 0.25]], "relaxed_in": "r²SCAN", "starting_structure": "a measured one from the Crystallography Open Database"}, "values": {"electronic_permittivity": 2.65, "static_permittivity": 7.9, "refractive_index": 1.627, "birefringence": 0, "lowest_optical_vibration_at_Γ_in_cm⁻¹": 224, "highest_vibration_at_Γ_without_the_longitudinal_shift_in_cm⁻¹": 313, "highest_vibration_at_Γ_with_the_longitudinal_shift_in_cm⁻¹": 388}, "notes_on_the_results": {"notes": ["Electronic permittivity ε∞, with the ions held: 2.65. Well below the gap and above the vibrations, the mean gives a refractive index of 1.627.", "Born charges in e, as means over directions: Cd +2.44, F −1.22.", "Static permittivity, with the ions free and the cell held: 7.89. The ions' part comes from the vibration at 224 cm⁻¹, whose kinetic energy is 75% F and 25% Cd.", "Optical vibrations at Γ, without the longitudinal shift, in cm⁻¹: 224* (×3), 313 (×3). Those marked * are infrared-active. The lowest one's kinetic energy is 75% F and 25% Cd, and the highest one's 100% F. With the field that a long polar wave brings, the highest frequency in any direction is 388 cm⁻¹, and that vibration's kinetic energy is 75% F and 25% Cd."]}, "run_times": {"this_calculation": ["Our DFT code, r²SCAN DFPT Γ-point phonons, permittivity and Born charges with their ground state (3 atoms, 6×6×6 k-mesh, 6×6×6 k-mesh for the field's response in a reduced basis, 10×10×10 k-mesh for the sum of the electric susceptibility): 29 s on 4 vCPUs (Intel Xeon)."]}}